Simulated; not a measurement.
{"formula": "Hf2AgN", "space_group": "Cmcm", "property": "plasma frequency and Fermi velocity", "method": {"name": "r²SCAN", "program": "The DFT code and BoltzTraP2 26.3.1", "known_error": "In our tests on 28 metals, its plasma frequencies missed the measured ones by 13% in the median and were mostly too high, most of all in the magnets Fe and FeSn, at 1.7 and 2.6 times the measured."}, "notes": ["BoltzTraP2 interpolated the bands from 5175 irreducible k-points. The sums over the Fermi surface are at 300 K, without spin–orbit coupling. The plasma frequency is Drude's, unscreened. All electrons are taken to have one mean free path λ, which isn't calculated. Correlations that make electrons heavier are left out."], "structure": {"cell": {"a": 3.208, "b": 17.282, "c": 4.516}, "sites": [["Hf", "4c", 0, 0.111, 0.25], ["Hf", "4c", 0, 0.289, 0.25], ["Ag", "4c", 0, 0.456, 0.25], ["N", "4c", 0, 0.6987, 0.25]], "relaxed_in": "r²SCAN", "starting_structure": "a calculated one from the Alexandria database"}, "values": {"plasma_frequency_eV": 3.2, "rms_fermi_velocity_1e5_m_per_s": 4.52, "resistivity_times_mean_free_path_1e-16_ohm_m2": 23.3, "lowest_plasma_frequency_eV": 2.37, "highest_plasma_frequency_eV": 3.64, "resistivity_times_mean_free_path_along_best_axis_1e-16_ohm_m2": 18.9, "resistivity_times_mean_free_path_along_worst_axis_1e-16_ohm_m2": 41.8}, "ground_state": {"method": "r²SCAN", "program": "dft", "energy_above_hull_meV_per_atom": 28, "magnetic_order": "none"}, "notes_on_the_results": {"notes": ["The plasma frequency is 3.64 eV along a, 3.44 along c and 2.37 along b, with a root mean square of 3.20. On their own k-mesh, these sums have 0.30 states per eV and atom at the Fermi level.", "The resistivity times λ is 18.9 × 10⁻¹⁶ Ω m² along c, 19.2 along a and 41.8 along b, with a harmonic mean of 23.3."]}, "run_times": {"this_property": ["r²SCAN single point with band energies (8 atoms, 384 k-points, bands at 108 k-points): 22 s on 4 vCPUs (AMD EPYC).", "r²SCAN single point with band energies, 10 runs (8 atoms, 384 k-points): from 14 s (bands at 292 k-points) to 30 s (bands at 1,725 k-points) on 16 vCPUs (AMD EPYC), summing to 3.3 min.", "BoltzTraP2, band interpolation and Boltzmann transport, 4 runs (8 atoms, 4 bands): from 5 s (108 irreducible k-points) to 19 s (1,943 irreducible k-points) on 4 vCPUs (AMD EPYC), summing to 35 s.", "BoltzTraP2, band interpolation and Boltzmann transport (8 atoms, 4 bands, 5,175 irreducible k-points): 1.8 min on 32 vCPUs (AMD EPYC).", "Together these used 1.9 vCPU-hours."]}}